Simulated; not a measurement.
{"material": "amorphous SiO₂/largely crystalline HfO₂ with an oxide layer of 50% Nb and 50% Y", "family": "dipole layers between amorphous silica and largely crystalline hafnia", "design": {"dopant": "Nb", "codopant": "Y", "share": 50}, "added_cations_1e14_per_cm2": {"Nb": 3.63, "Y": 3.63}, "method": "Learned potentials made this structure. NEP89 quenched the two films, and PET-MAD relaxed them, and then, with every mass set to 25 u, melted the middle of the stack at 5000 K, held it at 3200 K for 4.5 ps, cooled it to 1400 K in 9 ps and then to 100 K, and relaxed it. r²SCAN at 500 eV (PAW, Γ point, dipole correction) then relaxed it for up to 12 steps, towards 0.12 eV/Å. Atoms tagged 0 stayed where the potentials put them, and those tagged 2 moved as one body. The undoped stacks' and crystalline oxides' values were calculated beforehand in the DFT code, with the same PAW files. A threshold shift is the vacuum step of a blank, which is the same stack with a layer of HfO₂, less this stack's.", "check_against_measurements": "This method missed its check: for six elements, differences between mean shifts were 0.32 V off, where 0.25 was allowed and predicting no change gives 0.44. That supports a large change's direction, and not its size. The other quantities are unchecked. No measured shift was compared for Nb. Measured with Y alone, in other stacks: −0.14 V for 0.1 nm of its oxide, and −0.22 V for 0.7 nm (Zheng et al., IEEE Transactions on Electron Devices, 2022).", "limits": "There is no silicon channel, gate metal or fixed charge, and the layer was put at the interface by hand. The potentials have no explicit long-range electrostatics. PET-MAD's energies favour large dipoles more than r²SCAN's do, so it probably exaggerates differences between layers. The slab's free faces can set its gap. The melt's height is fixed by an assumed volume for each oxide, which the added thickness mostly repeats.", "note": "This is one small glass. Its step scatters from glass to glass by 0.6 to 1.2 V, depending on the layer, so only the mean of many is a prediction. A state's shares are as the DFT code divides it among the atoms, and another division would give other shares.", "zero_of_the_shifts": "The blank only adds HfO₂ to HfO₂, which should shift nothing, yet its vacuum step lies 0.26 ± 0.05 V from that of the stack with no layer, for an unknown cause. So the zero of these shifts is unsure by about that much, and those from the blank were mostly more negative than the measured ones. This layer's mean shift is negative from the blank and positive from the stack with no layer, so the calculation doesn't show which way it moves a threshold.", "threshold_shift_of_all_cells_V": {"mean": -0.158, "standard_error": 0.061, "cells": 126, "mean_from_the_stack_with_no_layer": 0.104}, "r2SCAN": {"vacuum_step_hafnia_less_silica_eV": -1.7, "slab_gap_eV": 3.295, "highest_filled_state_shares": {"O": 0.94, "Si": 0.02, "Hf": 0.01, "Y": 0.03, "Nb": 0.0}, "lowest_empty_state_shares": {"O": 0.33, "Si": 0.0, "Hf": 0.06, "Y": 0.01, "Nb": 0.6}, "threshold_shift_V": 0.073, "largest_force_left_eV_per_angstrom": 0.209, "dopants": {"Nb": {"effective_coordination_number": 4.68, "oxygen_bond_angstrom": 1.918, "share_of_its_oxygens_on_Si": 0.11, "share_of_its_oxygens_on_Hf": 0.63}, "Y": {"effective_coordination_number": 5.29, "oxygen_bond_angstrom": 2.268, "share_of_its_oxygens_on_Si": 0.42, "share_of_its_oxygens_on_Hf": 0.47}}, "Si_O_Si_bridges": 43, "oxygens_on_one_Si": 10, "O_O_bonds": 0}, "structure_from_the_learned_potentials": {"cell_angstrom": [10.5, 10.5, 30.0], "elements": "O O O Si O Si Si Si O O O O O O Si O Si Si O O O O O O Si O Si O O Si Si Si O Si O O O Si Si O O O O O O O O Si O O O Si O Si O O O O O O Si O Si O Si O Si O Si O Si O O O O O O O Hf O O O O O O Hf Hf Hf O Hf O Hf O O Hf O O O O O O O O O O Hf O O Hf O O O O Hf O Hf Hf O O O O Hf O Hf O O Hf O O O Hf Hf O O Hf Hf Hf Hf O Hf Hf O O Hf O O O Y O O O O O O O Y O O Nb Y O Nb Nb O Nb O Y O", "tags": "101000111111111001111000110001010101111100111011101011100000001001110000112112112122122211111222121211211222112211112222212112211111212222212221111111111111111111111111", "positions_angstrom": [[5.264, 9.818, 12.58], [4.009, 0.845, 6.081], [0.901, 1.524, 12.677], [4.506, 9.771, 6.196], [3.148, 3.468, 6.548], [2.521, 4.906, 7.144], [4.043, 5.157, 9.954], [9.157, 2.942, 9.602], [4.526, 8.038, 14.335], [9.792, 5.655, 11.143], [0.072, 2.542, 10.226], [10.112, 4.981, 13.604], [1.34, 6.591, 12.373], [1.292, 0.783, 16.472], [4.21, 0.954, 15.433], [4.399, 2.02, 8.441], [7.486, 9.611, 6.387], [3.878, 2.192, 10.045], [3.496, 10.418, 14.383], [2.41, 1.695, 10.519], [3.565, 9.233, 19.171], [7.993, 0.663, 6.246], [10.472, 0.589, 6.63], [8.596, 8.468, 5.973], [5.882, 0.231, 11.401], [7.293, 6.832, 11.365], [9.773, 7.464, 6.529], [3.448, 8.718, 5.484], [9.188, 4.302, 8.658], [4.001, 9.23, 13.368], [3.411, 1.947, 7.143], [10.424, 4.759, 15.192], [0.634, 7.739, 5.639], [1.19, 2.386, 11.368], [2.069, 1.305, 7.801], [2.925, 8.637, 12.305], [3.474, 6.39, 10.851], [8.778, 6.799, 10.628], [0.436, 5.247, 12.221], [8.151, 3.058, 10.856], [2.666, 6.396, 6.436], [0.243, 10.16, 9.026], [9.516, 8.242, 10.554], [4.904, 1.433, 10.996], [1.353, 3.983, 11.849], [9.349, 5.873, 6.456], [5.986, 9.79, 10.112], [2.336, 7.424, 11.389], [1.54, 8.024, 10.095], [8.902, 1.745, 8.524], [8.064, 6.417, 9.191], [9.834, 4.478, 7.169], [5.669, 5.118, 9.939], [7.636, 2.439, 12.322], [3.786, 3.714, 10.586], [1.863, 9.152, 7.325], [10.144, 7.732, 8.105], [6.03, 9.548, 5.614], [9.42, 3.087, 6.364], [0.948, 4.583, 7.318], [9.185, 1.55, 6.924], [3.348, 5.159, 8.502], [6.605, 6.404, 9.914], [7.209, 9.273, 7.95], [2.166, 7.961, 6.21], [7.243, 0.879, 11.915], [0.146, 8.57, 9.423], [0.859, 6.065, 15.496], [1.078, 0.036, 7.686], [4.611, 9.432, 7.793], [5.838, 8.989, 8.748], [5.655, 7.423, 9.136], [2.272, 8.294, 16.226], [10.376, 9.44, 14.978], [1.763, 4.224, 24.463], [3.109, 4.112, 20.407], [8.845, 9.684, 19.363], [4.202, 0.714, 24.513], [9.933, 0.823, 18.754], [9.077, 0.919, 16.991], [1.798, 2.477, 22.506], [7.44, 7.566, 14.09], [1.762, 0.723, 24.46], [7.014, 7.718, 24.464], [0.681, 0.732, 20.746], [5.639, 4.218, 22.99], [0.391, 4.22, 22.988], [8.307, 5.967, 24.088], [0.598, 4.084, 20.886], [7.0, 2.612, 20.342], [2.627, 4.672, 17.129], [2.011, 5.709, 20.423], [5.836, 7.685, 20.746], [4.204, 4.216, 24.514], [5.639, 0.716, 22.991], [9.452, 0.719, 24.516], [6.76, 9.66, 15.719], [1.8, 9.468, 22.506], [6.112, 6.011, 18.646], [9.455, 4.218, 24.513], [10.036, 8.09, 17.221], [0.86, 7.836, 20.755], [9.77, 2.471, 22.698], [3.111, 2.01, 18.528], [8.397, 4.316, 20.738], [8.306, 9.466, 24.089], [9.776, 9.472, 22.7], [4.522, 2.466, 22.7], [7.186, 9.322, 20.414], [6.106, 1.9, 18.618], [7.049, 5.969, 22.504], [9.774, 5.969, 22.694], [3.449, 6.756, 19.519], [4.563, 0.603, 19.004], [0.852, 9.661, 18.666], [9.728, 4.223, 19.291], [8.304, 2.468, 24.09], [4.524, 9.465, 22.698], [7.05, 9.463, 22.507], [7.014, 4.22, 24.46], [1.764, 7.717, 24.457], [2.061, 2.797, 16.968], [1.8, 5.965, 22.501], [9.891, 7.7, 19.226], [8.408, 7.634, 20.681], [4.524, 5.966, 22.697], [0.388, 0.722, 22.99], [8.83, 1.978, 19.882], [6.091, 0.666, 20.815], [5.915, 4.254, 20.865], [1.978, 9.657, 20.402], [2.071, 2.465, 20.335], [9.456, 7.716, 24.51], [8.665, 6.035, 18.814], [0.391, 7.718, 22.985], [5.642, 7.716, 22.99], [3.055, 5.966, 24.086], [3.054, 2.468, 24.089], [4.204, 7.716, 24.514], [7.194, 5.925, 20.414], [3.055, 9.465, 24.088], [7.048, 2.467, 22.508], [7.011, 0.717, 24.46], [2.888, 6.246, 15.964], [0.567, 5.868, 19.044], [7.429, 7.121, 16.605], [0.472, 3.3, 15.591], [6.938, 1.135, 16.693], [3.33, 2.343, 15.451], [4.652, 7.321, 16.916], [6.173, 4.469, 16.04], [8.686, 2.221, 13.55], [5.639, 1.592, 14.963], [0.625, 2.696, 18.634], [4.531, 0.365, 16.918], [9.291, 7.413, 15.268], [6.021, 9.343, 18.742], [9.026, 5.188, 15.936], [7.35, 5.232, 17.174], [10.337, 1.299, 14.471], [3.273, 0.774, 20.671], [6.202, 8.018, 15.324], [4.84, 7.669, 18.752], [8.068, 3.715, 18.053], [0.913, 9.41, 16.565], [3.686, 5.368, 14.511], [5.031, 3.692, 14.297], [6.422, 3.38, 12.784]]}, "structure_after_r2SCAN": {"cell_angstrom": [10.5, 10.5, 30.0], "elements": "O O O Si O Si Si Si O O O O O O Si O Si Si O O O O O O Si O Si O O Si Si Si O Si O O O Si Si O O O O O O O O Si O O O Si O Si O O O O O O Si O Si O Si O Si O Si O Si O O O O O O O Hf O O O O O O Hf Hf Hf O Hf O Hf O O Hf O O O O O O O O O O Hf O O Hf O O O O Hf O Hf Hf O O O O Hf O Hf O O Hf O O O Hf Hf O O Hf Hf Hf Hf O Hf Hf O O Hf O O O Y O O O O O O O Y O O Nb Y O Nb Nb O Nb O Y O", "tags": "101000111111111001111000110001010101111100111011101011100000001001110000112112112122122211111222121211211222112211112222212112211111212222212221111111111111111111111111", "positions_angstrom": [[5.367, 9.877, 12.515], [4.009, 0.845, 6.081], [0.625, 1.558, 12.396], [4.506, 9.771, 6.196], [3.148, 3.468, 6.548], [2.521, 4.906, 7.144], [4.121, 5.126, 9.896], [9.318, 2.929, 9.553], [4.592, 8.117, 14.131], [9.946, 5.637, 10.82], [0.366, 2.62, 9.833], [10.087, 4.914, 13.258], [1.397, 6.565, 12.21], [1.313, 0.722, 16.137], [4.103, 0.976, 14.993], [4.399, 2.02, 8.441], [7.486, 9.611, 6.387], [3.964, 2.183, 10.044], [3.335, 10.454, 13.967], [2.547, 1.622, 10.575], [3.551, 9.148, 18.636], [7.993, 0.663, 6.246], [10.472, 0.589, 6.63], [8.596, 8.468, 5.973], [6.007, 0.276, 11.354], [7.406, 6.678, 11.258], [9.773, 7.464, 6.529], [3.448, 8.718, 5.484], [9.188, 4.302, 8.658], [4.026, 9.248, 13.13], [3.411, 1.947, 7.143], [10.43, 4.757, 14.848], [0.634, 7.739, 5.639], [1.228, 2.377, 11.177], [2.069, 1.305, 7.801], [3.009, 8.632, 12.05], [3.583, 6.364, 10.786], [8.85, 6.758, 10.449], [0.516, 5.22, 11.963], [8.595, 2.99, 10.988], [2.666, 6.396, 6.436], [0.243, 10.16, 9.026], [9.552, 8.222, 10.531], [5.06, 1.516, 10.986], [1.456, 3.955, 11.673], [9.349, 5.873, 6.456], [6.011, 9.823, 10.079], [2.404, 7.384, 11.23], [1.592, 7.97, 9.95], [8.902, 1.745, 8.524], [8.073, 6.472, 9.022], [9.834, 4.478, 7.169], [5.74, 5.068, 9.772], [7.752, 2.441, 12.308], [3.878, 3.709, 10.598], [1.863, 9.152, 7.325], [10.144, 7.732, 8.105], [6.03, 9.548, 5.614], [9.42, 3.087, 6.364], [0.948, 4.583, 7.318], [9.185, 1.55, 6.924], [3.348, 5.159, 8.502], [6.654, 6.372, 9.807], [7.209, 9.273, 7.95], [2.166, 7.961, 6.21], [7.401, 0.894, 11.823], [0.175, 8.568, 9.395], [0.912, 6.023, 15.102], [1.078, 0.036, 7.686], [4.611, 9.432, 7.793], [5.838, 8.989, 8.748], [5.655, 7.423, 9.136], [2.344, 8.245, 15.776], [10.489, 9.395, 14.542], [1.762, 4.078, 23.957], [3.077, 4.019, 19.976], [8.852, 9.604, 18.894], [4.201, 0.569, 24.007], [9.953, 0.716, 18.25], [9.169, 0.893, 16.469], [1.797, 2.331, 22.0], [7.576, 8.18, 13.733], [1.761, 0.578, 23.953], [7.014, 7.572, 23.958], [0.68, 0.605, 20.249], [5.639, 4.072, 22.484], [0.39, 4.074, 22.482], [8.307, 5.821, 23.582], [0.549, 3.959, 20.381], [6.984, 2.465, 19.838], [2.73, 4.678, 16.732], [1.959, 5.592, 19.922], [5.836, 7.54, 20.272], [4.204, 4.071, 24.008], [5.638, 0.57, 22.485], [9.451, 0.574, 24.009], [6.741, 9.983, 15.638], [1.799, 9.322, 21.999], [6.09, 5.869, 18.143], [9.454, 4.073, 24.007], [10.04, 8.035, 16.727], [0.814, 7.698, 20.262], [9.77, 2.325, 22.192], [3.193, 2.044, 18.088], [8.355, 4.176, 20.182], [8.305, 9.32, 23.583], [9.775, 9.326, 22.194], [4.522, 2.32, 22.194], [7.184, 9.206, 19.899], [6.15, 1.805, 18.063], [7.049, 5.823, 21.998], [9.773, 5.823, 22.188], [3.401, 6.728, 19.206], [4.576, 0.528, 18.408], [0.852, 9.519, 18.207], [9.704, 4.071, 18.757], [8.304, 2.322, 23.584], [4.523, 9.32, 22.191], [7.05, 9.317, 22.0], [7.013, 4.075, 23.954], [1.763, 7.571, 23.951], [2.114, 2.834, 16.578], [1.8, 5.819, 21.995], [9.874, 7.567, 18.719], [8.391, 7.502, 20.143], [4.524, 5.82, 22.191], [0.388, 0.576, 22.484], [8.836, 1.946, 19.282], [6.118, 0.543, 20.307], [5.9, 4.099, 20.355], [1.995, 9.529, 19.906], [2.084, 2.351, 19.857], [9.455, 7.571, 24.004], [8.618, 5.895, 18.283], [0.39, 7.572, 22.479], [5.642, 7.57, 22.484], [3.054, 5.82, 23.58], [3.053, 2.322, 23.583], [4.203, 7.57, 24.008], [7.167, 5.789, 19.902], [3.055, 9.319, 23.582], [7.047, 2.321, 22.001], [7.01, 0.571, 23.954], [2.956, 6.237, 15.531], [0.527, 5.742, 18.513], [7.392, 7.099, 16.054], [0.445, 3.308, 15.317], [7.196, 1.759, 15.974], [3.218, 2.366, 14.956], [4.627, 7.23, 16.542], [6.22, 4.234, 15.568], [8.469, 2.194, 13.774], [5.508, 1.6, 14.481], [0.666, 2.587, 18.169], [4.262, 0.306, 16.44], [9.326, 7.44, 14.757], [5.998, 9.175, 18.281], [9.018, 5.251, 15.492], [7.315, 5.202, 16.666], [10.331, 1.224, 14.317], [3.273, 0.646, 20.129], [6.322, 8.367, 15.022], [4.797, 7.581, 18.347], [8.142, 3.602, 17.334], [0.987, 9.336, 16.145], [3.712, 5.406, 14.033], [4.912, 3.674, 13.752], [6.56, 3.478, 12.505]]}, "run_times": ["melt and quench of 2 cells with the learned potential PET-MAD, 64 runs (168 atoms): 2,430 to 6,181 s each on 4 vCPUs (AMD EPYC, Intel Xeon).", "r²SCAN relaxation, 128 runs (168 atoms): 105 to 1,023 s each on 16 vCPUs (AMD EPYC, Intel Xeon).", "HSE06 single point, 4 runs (168 atoms): 433 to 1,474 s each on 16 vCPUs (AMD EPYC, Intel Xeon)."]}